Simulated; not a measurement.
{"formula": "BaCuSb3", "space_group": "Cmcm", "property": "optical response and colour of a metal", "method": {"name": "r²SCAN+rVV10", "program": "dft", "known_error": "In our tests on 21 metals, its reflectance near 633 nm missed the measured one by 4 percentage points in the median, but by 19 to 28 in copper, TiN and AuAl₂, and in an earlier test by 38 in VN."}, "notes": ["The spectrum is that of independent particles, without local fields or spin–orbit coupling. The free electrons' damping isn't calculated, but taken as 0.1 eV. The transitions between bands are smeared by 0.1 eV, and their lifetimes, which would smooth peaks and dips, are left out.", "r²SCAN+rVV10 puts the filled d bands of Cu too high, so any transitions from them begin too low, in a true metal by some tenths of an eV.", "The lowest plasmon is taken as the first energy at which ε₁ rises through zero with an ε₂ under 2, or under 5 if that zero is sharp. The strongest peak of energy loss can lie far higher. Over 8 eV ε₁ often grazes zero, so the plasmon can be many eV wide, and another zero could have counted. Its energy hasn't been tested against measurement."], "structure": {"cell": {"a": 7.704, "b": 9.983, "c": 7.213}, "sites": [["Ba", "4c", 0, 0.2325, 0.25], ["Cu", "4c", 0, 0.6164, 0.25], ["Sb", "4c", 0, 0.8798, 0.25], ["Sb", "8e", 0.2894, 0, 0]], "relaxed_in": "r²SCAN+rVV10", "starting_structure": "a calculated one from the Alexandria database"}, "values": {"unscreened_plasma_energy_of_free_electrons_eV": 5.18, "least_unscreened_plasma_energy_over_polarisations_eV": 1.42, "polarisation_of_plasmon_and_onset": "along c", "lowest_plasmon_eV": 12.82, "interband_onset_eV": null, "reflectance_percent": {"450 nm": 52, "550 nm": 55, "633 nm": 57, "650 nm": 57}, "permittivity_at_633_nm": {"ε1": -2.5, "ε2": 16}, "interband_ε2": {"0.5 eV": 41, "0.75 eV": 26, "1 eV": 17, "1.25 eV": 20, "1.5 eV": 19, "2 eV": 15, "3 eV": 13, "5 eV": 7.4}, "plasmonic_quality_−ε1/ε2_at_633_nm": 0.16, "colour_CIELAB": {"L*": 79, "a*": 1, "b*": 3, "C*": 3}, "sunlight_absorbed_by_an_opaque_piece_percent": 41, "daylight_through_a_10_nm_film_percent": 26, "width_of_hyperbolic_range_eV": 0.83, "absorption_of_a_small_sphere_in_water_um2_per_um3": {"400 to 700 nm": 14, "700 to 1350 nm": 4.4}, "mean_interband_ε2_from_800_to_2500_nm": 23}, "ground_state": {"method": "r²SCAN+rVV10", "program": "dft", "energy_above_hull_meV_per_atom": 65, "magnetic_order": "none"}, "notes_on_the_results": {"notes": ["A reflectance is a flat surface's at normal incidence, and the colour is that of its mirror reflection in daylight. They and ε are means over polarisations. The film is free-standing, and the sunlight is AM1.5G. The sphere is far smaller than the wavelength, and a value for a range is a mean over photon energy.", "The crystal is so anisotropic that the film is calculated from the whole tensor of ε, and not from its mean. The film's value is the daylight that passes through flat grains which are much wider than the wavelength, averaged over all their orientations, for unpolarised light that falls face on. A single crystal 10 nm thick would pass 22 to 30%, depending on its orientation. A film whose grains are far smaller than its thickness would pass 27%, by Bruggeman's effective medium. We haven't tested either model of the grains against a measured film, and grains of a size between them can give a value outside both.", "The free electrons' plasma energy is 5.18 eV (5.8 along a, 1.4 along b and 6.7 along c). The plasmon is given for light polarised along c, where the crystal conducts best. With the transitions between bands, the lowest plasmon lies at 12.82 eV, where that polarisation's ε₁ rises through zero and ε₂, with the free electrons' part, is 0.61.", "For light polarised along c, the ε₂ of the transitions between bands is already over 1 at 0.3 eV, the lowest energy that is looked at, so no onset is given. A clear window, in which it stays under 1 just above the plasmon, is looked for only where the plasmon lies under 5 eV.", "At 633 nm, by axis, ε is −18 + 20i along a, 15 + 12i along b and −3.9 + 15i along c. Depending on the polarisation, it reflects 74% along a, 41% along b and 55% along c, a contrast of 33 points.", "The absorption of a small sphere of it in water has no strong, clear peak between 0.5 and 5 eV, but rises to 72 μm² per μm³ by 5 eV. The sphere's plasmon needs ε₁ near −3.5 and a small ε₂.", "From 0.48 eV to 1.31 eV the crystal is hyperbolic: ε₁ is negative for one polarisation and positive for another, and in both larger in size than ε₂. The loss matters least at 1.00 eV, where ε is −27 + 37i along a, 14 + 7.5i along b and −37 + 15i along c. Its lower end is set by the positive ε₁, and just beyond it ε is 9.5 + 9.6i along b. Its upper end is set by the negative ε₁, and just beyond it ε is −14 + 15i along c.", "The remaining notes are on the crystal's structure and ground state.", "The crystal's relaxation began in space group P2_1/m with 10 atoms in the primitive cell, and ended within 0.03 Å of the higher symmetry of space group Cmcm."]}, "run_times": {"this_property": ["r²SCAN+rVV10 single point with independent-particle optics (10 atoms, 210 k-points, 105-point k-mesh for the optics, 162 bands, k·p interpolation between the k-points): 73 s on 16 vCPUs (AMD EPYC)."]}}